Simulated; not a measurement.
{"formula": "Bi2AsS2", "space_group": "C2/m", "property": "point defect", "of": {"defect": "As vacancy"}, "method": {"name": "r²SCAN+rVV10 supercell at one k-point, searched from several starting structures in PBEsol, corrected for its size, and set against HSE06's band edges", "program": "VASP 6.6.1, with our DFT code for the band edges and the permittivity, and pydefect 0.10.1 for the correction", "known_error": "This sort of defect wasn't checked systematically, but donors' levels deeper than 0.1 eV were 0.4 eV from measured ones on average, and anion vacancies' 0.6 eV; formation energies were 0.5 eV off for Schottky and Frenkel pairs, nearly all in halides, and a like calculation of neutral oxygen vacancies was 0.8 eV off."}, "notes": ["The remaining notes are on the crystal's structure and ground state.", "Without spin–orbit coupling, the gap in r²SCAN+rVV10 of a compound of Pb, Bi or Po can be far wider than the real one, as it is in PbTe and Bi₂Te₃.", "With spin–orbit coupling a gap in r²SCAN+rVV10 is usually too narrow, so it needn't be nearer the real one than the gap without."], "caution": "Some of these results are doubtful; see the notes after them.", "values": {"host_band_gap_eV": 0.68, "stable_charges": [1, 0, -1], "transition_levels": [{"charges": "+1/0", "above_valence_band_eV": 0.4, "below_conduction_band_eV": 0.27}, {"charges": "0/-1", "above_valence_band_eV": 0.47, "below_conduction_band_eV": 0.21}], "formation_energy_with_fermi_level_at_valence_band_top_eV": {"+2": 1.9, "+1": 0.96, "0": 1.37, "-1": 1.84}, "formation_energy_with_fermi_level_in_mid_gap_eV": 1.3, "growth_for_these_energies": {"favours_the_defect": "most", "chemical_potentials_from_elements_at_0_K_eV": {"As": 0.0}, "in_equilibrium_with": ["the phases into which the crystal would decompose, in its place", "elemental As"]}, "unpaired_electrons": {"+1": 0, "0": 1, "-1": 0}, "capture_of_a_carrier": {"charge_before": 0, "captures": "hole", "zero_phonon_line_eV": 0.4, "relaxation_energy_eV": 0.49, "mean_phonon_energy_meV": 9, "huang_rhys_factor": 55.1, "classical_barrier_to_nonradiative_capture_eV": 0.0, "emission_peak_if_radiative_eV": null, "emission_width_at_300_K_eV": null}}, "structure": {"cell": {"a": 10.841, "b": 4.057, "c": 12.699, "beta": 112.94}, "sites": [["Bi", "4i", 0.087, 0, 0.3975], ["Bi", "4i", 0.2736, 0, 0.8331], ["As", "4i", 0.1152, 0, 0.0088], ["S", "4i", 0.3317, 0, 0.4211], ["S", "4i", 0.4737, 0, 0.7634]], "relaxed_in": "r²SCAN+rVV10", "starting_structure": "a calculated one, made by putting other elements into a structure from the Materials Project or the Crystallography Open Database and relaxing it with the learned potential PET-OMat"}, "ground_state": {"method": "r²SCAN+rVV10", "program": "our DFT code", "energy_above_hull_meV_per_atom": 15, "magnetic_order": "none"}, "notes_on_the_results": {"notes": ["Charges from +3 to −1 were calculated, in a supercell of 50 atoms whose images lie 10.8 Å apart. There, at one mean-value k-point, away from Γ, VASP relaxed 16 defect structures with PBEsol, and then, with r²SCAN+rVV10, the best at each charge that the defect held. A relaxation stops, often at its first step in the second functional, once it is predicted to gain under 4 meV more in the first or 8 meV in the second, and that gain is counted. One that runs out of steps may have up to 50 meV left. The size correction (after Kumagai and Oba) uses a static permittivity of 17 to 65 by axis, from our DFT code's perturbation theory with r²SCAN. That functional gives this crystal a direct gap of only 0.53 eV, so the permittivity is a rough one, from a coarse k-mesh that avoids the points of high symmetry.", "Aligned by the mean electrostatic potential, HSE06's valence-band top lies 0.13 eV below r²SCAN+rVV10's, and its conduction-band bottom 0.12 eV above r²SCAN+rVV10's, whose gap is 0.42 eV with the supercell's settings. Spin–orbit coupling is left out, and may narrow that gap by up to about 1 eV. Unless it is said below, a deep level stays put while those edges move, so its depth changes by that edge's shift.", "At a charge of +1, one Bi atom nearby moves 1.0 Å towards the site, and then has 1 S at 2.58 Å and 2 As at 2.81 to 2.88 Å, while one other Bi atom moves 0.6 Å away from the site, and 4 atoms have between them formed 1 Bi–S bond of 2.75 Å and 1 As–Bi bond of 2.88 Å. At a charge of 0, with one unpaired electron and 57% of the atoms' spin on one Bi, one Bi atom nearby moves 1.1 Å towards the site, and then has 1 S at 2.59 Å and 2 As at 2.85 Å. At a charge of −1, one Bi atom nearby moves 1.1 Å towards the site, and then has 1 S at 2.61 Å and 2 As at 2.83 to 2.93 Å.", "These energies put the crystal 15 meV per atom above its competing phases of other formulas, which is within the functional's error, so it is taken as level with them, which narrows the chemical potentials' range or fixes them.", "At a charge of 0 the defect can capture a hole from the valence-band top, which frees 0.40 eV. The atoms then move, by 9.2 amu^½ Å in mass-weighted distance, and give 0.49 eV to phonons, which is more than that, so it gives off no light. Of that relaxation, 0.09 eV is the correction for the cell's size, mostly for the ions' polarisation beyond it. The motion and its forces are only those within the cell. By the forces that set off that motion, the phonons' mean energy is 9 meV, and so the Huang–Rhys factor is 55. The two states' parabolas cross 0.00 eV up, which is the classical barrier to capture without light. Any error in HSE06's gap passes into these energies. Stiff modes rule the phonons' mean energy, so the Huang–Rhys factor is a lower bound. In our tests in GaN, this method's emission peaks were 0.15 to 0.9 eV too low.", "With the Fermi level at the valence-band top, the formation energy is 2.43 eV at a charge of +3. By these runs that charge is never stable, and in a larger cell the defect may not keep it.", "At a charge of +2, where it isn't stable, the last carriers may be the band's own, which only so small a cell holds near the defect. The charge 0 is stable by only 0.03 eV, which is within this method's error, so it may not be stable at all. Only the nearest neighbours are listed, so longer bonds may be left out."]}, "run_times": {"this_property": ["Our DFT code, r²SCAN single point, 2 runs (10 atoms): 8 s (36 k-points) and 12 s (180 k-points) on 4 vCPUs (Intel Xeon).", "Our DFT code, r²SCAN single point with band energies, 3 runs (10 atoms): from 14 s (100 k-points, bands at 4 k-points) to 22 s (108 k-points, bands at 39 k-points) on 4 vCPUs, summing to 58 s.", "Our DFT code, HSE06 single point with band energies (10 atoms, 100 k-points, bands at 5 k-points): 4.3 min on 16 vCPUs (AMD EPYC).", "Our DFT code, r²SCAN DFPT permittivity and Born charges with their ground state (10 atoms, 40 k-points): 2.0 min on 16 vCPUs (AMD EPYC).", "Our DFT code, r²SCAN DFPT Γ-point phonons with their ground state (10 atoms, 40 k-points): 7.0 min on 16 vCPUs (AMD EPYC).", "pydefect, finite-size charge corrections, 20 runs: 2 to 4 s each on 4 vCPUs, summing to 52 s.", "Its runs, timed or not, include those on the perfect crystal, and any on an element, but not those behind its hull of competing phases."]}}